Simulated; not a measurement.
{"formula": "Zn", "space_group": "P6_3/mmc", "property": "orbital make-up of the electronic states", "method": {"name": "r²SCAN, with Löwdin's projections of the states", "program": "our DFT code", "known_error": "In our tests on 61 crystals, our DFT code and VASP agreed within 0.05 eV on a centre and 1 point on a share nine times in ten, but another choice of orbitals often changes a share by 10 to 60% of itself, and typically moves a centre by 0.1 eV, or by 0.3 for an early metal's d and 0.7 for a metal's p."}, "notes": ["Our DFT code projects the states on free atoms' orbitals, made orthogonal by Löwdin's method, and our own script averages over energy, so counts and shares are approximate.", "A shell's centre is the mean energy of the middle 80% of its filled states, over all its element's atoms, and its marks are the means around their 10% and 90% points. Its count includes its share of the bonds, so a formally empty shell has one too.", "In our tests against measurement (in arXiv:1505.05245 and arXiv:2007.11150), r²SCAN put the d states of Zn and Cd 1.6 to 3.2 eV too high.", "Energies are from the Fermi level, and states are counted down to −17 eV. A shell may have gaps between its marks, so its centre is a mean and needn't be a level. Weight in a distant band can pull a mark far out, and the centre too.", "Densities of states are of both spins, and are converged to about 5%, except beside narrow peaks and in dips. Those at the Fermi level are averaged over about 0.1 eV, so beside a steep edge they take in its tail."], "caution": "Some of these results are doubtful; see the notes after them.", "values": {"filled_shells": {"Zn 3d": {"electrons_per_atom": 10.0, "centre_eV": -7.98, "lower_mark_eV": -8.7, "upper_mark_eV": -7.4}}, "states_at_the_fermi_level_per_eV_per_atom": 0.18, "mean_states_per_eV_per_atom_in_ranges_from_the_fermi_level": {"−1.5 to 0 eV": 0.24, "−0.3 to 0 eV": 0.2, "0 to 0.3 eV": 0.17, "0 to 1.5 eV": 0.23}, "shares_at_the_fermi_level_percent": {"Zn 3d": 2, "the rest": 98}, "states_at_the_fermi_level_per_eV_per_atom_of_its_element": {"Zn 3d": 0.004}}, "structure": {"cell": {"a": 2.623, "c": 4.812}, "sites": [["Zn", "2c", "1/3", "2/3", 0.25]], "relaxed_in": "r²SCAN", "starting_structure": "a measured one from the Crystallography Open Database"}, "ground_state": {"method": "r²SCAN", "program": "our DFT code", "energy_above_hull_meV_per_atom": 0, "magnetic_order": "none"}, "notes_on_the_results": {"notes": ["Within 1.5 eV of the Fermi level the density of states, per eV and atom and averaged over about 0.1 eV, is highest (0.32) at the upper end of that range. Within 1.5 eV of the Fermi level it is lowest (0.16) at +0.30 eV.", "The rest of the states lies in shells that aren't named, such as most elements' outer s, or in no orbital, as between the atoms. At the Fermi level it is so large that the named shells are a poor description. Most metals' empty p shells aren't projected on, so their neighbours' counts and shares take in part of that weight.", "The remaining notes are on the crystal's structure and ground state.", "Its volume ends 6% smaller than in the measured structure from which it began, which is beyond the usual error."]}, "run_times": {"this_property": ["Our DFT code, r²SCAN single point with density of states (2 atoms, 1,800 k-points, 11,774-point k-mesh for the density of states): 5 s on 4 vCPUs (AMD EPYC)."]}}